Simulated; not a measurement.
{"formula": "Cs2VTe3", "space_group": "Cmcm", "property": "orbital make-up of the electronic states", "method": {"name": "r²SCAN+rVV10, with Löwdin's projections of the states", "program": "our DFT code", "known_error": "In our tests on 61 crystals, our DFT code and VASP agreed within 0.05 eV on a centre and 1 point on a share nine times in ten, but another choice of orbitals often changes a share by 10 to 60% of itself, and typically moves a centre by 0.1 eV, or by 0.3 for an early metal's d and 0.7 for a metal's p."}, "notes": ["Our DFT code projects the states on free atoms' orbitals, made orthogonal by Löwdin's method, and our own script averages over energy, so counts and shares are approximate.", "A shell's centre is the mean energy of the middle 80% of its filled states, over all its element's atoms, and its marks are the means around their 10% and 90% points. Its count includes its share of the bonds, so a formally empty shell has one too.", "Energies are from the valence-band top, and states are counted down to −17 eV. A shell may have gaps between its marks, so its centre is a mean and needn't be a level. Weight in a distant band can pull a mark far out, and the centre too.", "The shares of the highest filled and the lowest empty state are means over any states that are degenerate with them. Those within 0.3 eV can differ, since a flatter band nearby can outweigh that state.", "The rest of the states lies in shells that aren't named, such as most elements' outer s, or in no orbital, as between the atoms. Most metals' empty p shells aren't projected on, so their neighbours' counts and shares take in part of that weight.", "The empty d shell of Cs isn't projected on, so the other atoms' shares take in part of that weight.", "These states are calculated without spin–orbit coupling, which would split Cs 5p and Te 5p.", "The remaining notes are on the crystal's structure and ground state.", "Without a U, the gap in r²SCAN+rVV10 of a compound with moments on an open d shell can be several times too narrow.", "r²SCAN+rVV10 can choose the wrong magnetic order, or give one to a crystal that really has none."], "caution": "The crystal's structure or ground state is in some doubt; see the notes after the results.", "values": {"filled_shells": {"Cs 5p": {"electrons_per_atom": 6.0, "centre_eV": -8.95, "lower_mark_eV": -9.3, "upper_mark_eV": -8.8}, "V 3d": {"electrons_per_atom": 3.8, "centre_eV": -1.64, "lower_mark_eV": -3.5, "upper_mark_eV": -0.4}, "Te 5s": {"electrons_per_atom": 1.8, "centre_eV": -10.58, "lower_mark_eV": -11.3, "upper_mark_eV": -9.1}, "Te 5p": {"electrons_per_atom": 4.8, "centre_eV": -1.99, "lower_mark_eV": -3.5, "upper_mark_eV": -0.7}}, "shares_within_0.3_eV_of_the_valence_band_top_percent": {"Te 5p": 78, "V 3d": 19, "the rest": 3}, "shares_within_0.3_eV_of_the_conduction_band_bottom_percent": {"V 3d": 60, "Te 5p": 31, "Te 5s": 1, "the rest": 8}, "shares_of_the_highest_filled_state_percent": {"Te 5p": 81, "V 3d": 16, "the rest": 3}, "shares_of_the_lowest_empty_state_percent": {"V 3d": 66, "Te 5p": 22, "Te 5s": 2, "the rest": 11}}, "structure": {"cell": {"a": 13.196, "b": 10.11, "c": 7.327}, "sites": [["Cs", "8g", 0.1526, 0.1709, 0.25], ["V", "4c", 0, 0.5862, 0.25], ["Te", "4c", 0, 0.8361, 0.25], ["Te", "8e", 0.3664, 0, 0]], "relaxed_in": "r²SCAN+rVV10", "starting_structure": "a calculated one from the Open Quantum Materials Database"}, "ground_state": {"method": "r²SCAN+rVV10", "program": "our DFT code", "energy_above_hull_meV_per_atom": 14, "magnetic_order": "antiferromagnetic", "kind_of_order_is_decided_in_this_method": false}, "notes_on_the_results": {"notes": ["The highest energy at which Cs 5p holds most of the states is −8.57 eV, and the next band begins 4.15 eV above that.", "The remaining notes are on the crystal's structure and ground state.", "The magnetic order is undecided, since the lowest states are too close to rank with confidence.", "The gap depends on the order: in r²SCAN+rVV10 and on the same k-points, another state, with a net moment of 1.0 μB per formula unit, has a gap that is 0.05 eV narrower.", "The ground state's band edges weren't searched for again with spin–orbit coupling, so its gap with that may be too wide."]}, "run_times": {"this_property": ["Our DFT code, r²SCAN+rVV10 single point with density of states (24 atoms, 48 k-points, 224-point k-mesh for the density of states, spin-polarised): 7.5 min on 16 vCPUs (Intel Xeon)."]}}